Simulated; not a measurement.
{"formula": "Cs2CeYSe4", "space_group": "P-3m1", "property": "band gap", "method": {"name": "HSE06, without phonons or spin–orbit coupling", "program": "dft", "known_error": "We have no test on such magnets, and in our tests on 44 magnetic insulators of 3d metals HSE06 missed the measured gap by 0.7 eV on average."}, "notes": ["The least direct gap is taken within one spin.", "The remaining notes are on the crystal's structure and ground state.", "r²SCAN leaves the 4f electron of trivalent Ce at the Fermi level, which can make an insulator a metal. A partly filled 4f shell has several states in r²SCAN, and a calculation can end in one that is up to 0.1 eV per atom above the lowest.", "r²SCAN+rVV10 can choose the wrong magnetic order, or give one to a crystal that really has none."], "caution": "The crystal's structure or ground state is in some doubt; see the notes after the results.", "values": {"band_gap_eV": 2.74, "gap_type": "between opposite spins", "valence_top_at": "Γ", "conduction_bottom_at": "M", "least_direct_gap_eV": 2.92, "least_direct_gap_at": "M"}, "structure": {"cell": {"a": 4.305, "c": 16.622}, "sites": [["Cs", "2d", "1/3", "2/3", 0.2538], ["Ce", "1a", 0, 0, 0], ["Y", "1b", 0, 0, 0.5], ["Se", "2d", "1/3", "2/3", 0.5913], ["Se", "2d", "1/3", "2/3", 0.9013]], "relaxed_in": "r²SCAN+rVV10", "starting_structure": "a calculated one from the Open Quantum Materials Database"}, "ground_state": {"method": "r²SCAN+rVV10", "program": "dft", "energy_above_hull_meV_per_atom": 5, "band_gap_eV": 0.75, "magnetic_order": "ferromagnetic", "kind_of_order_is_decided_in_this_method": false}, "notes_on_the_results": {"notes": ["The valence top is in the minority spin, and the conduction bottom in the other.", "The remaining notes are on the crystal's structure and ground state.", "The magnetic order is undecided, since the states that were compared may fill their orbitals differently."]}, "run_times": {"this_property": ["HSE06 single point with band energies (8 atoms, 36 k-points, bands at 3 k-points, spin-polarised): 85 s on 16 vCPUs (AMD EPYC)."]}}